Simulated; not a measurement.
{"conductor": "TaP (TaAs type)", "space_group": "I4_1md (109)", "shape": "a free-standing wire along [110]", "atoms_in_the_bare_cut's_repeat": "Ta29P29", "nominal_diameter_nm_at_r²SCAN's_lattice": 1.57, "series": ["The wires of TaP (TaAs type) along [110]"], "about": "The ballistic conductance counts the channels that are open along the current, with the atoms at rest. It's the most that this perfect periodic structure could pass, with ideal contacts, and isn't a resistivity: a real line conducts far less once it's longer than a mean free path, and roughness can scatter its surface's states most.", "method": "Plane-wave PAW DFT in VASP, in r²SCAN, PBEsol and RPBE, at 450 eV, with the datasets P and Ta_pv, about 11 Å of vacuum and no dipole correction. The structure is r²SCAN's, and in PBEsol and RPBE it's scaled evenly to that method's own bulk volume, without being relaxed again. The self-consistent run, which gives the work function, has a Gaussian smearing of 0.06 eV, and k-points that span 60 Å or more. In its fixed potential we took the bands and their slopes at 51 k-points in r²SCAN, on a mesh that is 3 times as fine near the Fermi level. Our own script then continued each level linearly across its cell of that mesh, found the chemical potential at 300 K, and averaged the number of open channels over the electrons' energies. The bulk's values are calculated likewise, along the same direction, with our tests' finer mesh and shorter step, which may still leave them a few per cent too high. The nominal diameter and cross-section are those of a cylinder that holds the conductor's atoms at the bulk's mean volume for an atom. The excess energy is at 0 K, over as much of the bulk crystal as its atoms make. 1 fΩ m² is 10⁻¹⁵ Ω m², and one quantum is 77.5 µS.", "structure_found_by": "Of the round cuts of about this diameter through the crystal, we took the one that breaks the fewest bonds for its girth and keeps near the formula, by a count of bonds and not by DFT. It keeps r²SCAN's bulk lattice along its axis, in the shortest repeat. PBEsol relaxed all its atoms, both as cut and from a shaken start with no symmetry. The shaken one ended no lower, to within 15 meV, so r²SCAN then relaxed the other. Longer repeats and other packings weren't searched, so it needn't be the lowest form, and a real wire might reconstruct or break up. r²SCAN's relaxation has 0.1 eV of smearing, and k-points that span 40 Å or more. With those it also tried a start with parallel moments and one with mixed signs. The cell is 0.129 eV lower with moments, so it was relaxed again with them, and the other methods start from those. Each method's final run also started from larger moments, whose state is taken, with no further relaxation, if it's over 3 meV lower. Another magnetic order may be lower still.", "tests": "Our sums gave free electrons' exact conductance within 1% in one, two and three dimensions, but they can miscount at a node or a small gap, usually upwards, unless the mesh there is very fine. Several metals' bulk conductances are within about 1% of those that a second code, our DFT code, gave by another method, and CoSi's and CuAl2's within 3%. A finer mesh moved most tested bulks' by at most about 1%. In six wires, of Cu, Ru, Mo, NiAl, CoSi and NbAs, a cutoff of 600 eV, 5 Å more vacuum or denser k-points in the self-consistent run moved r²SCAN's conductance by at most 1.3%, its excess energy by 0.2% and its work function by 0.09 eV (2%). Two other settings matter more. ", "lab_check": "The conductance hasn't been checked against measurements. The work functions missed our check, on 24 clean faces of ten elements, in films of 1.5 nm or more, against Derry, Kern and Worth's recommended values (as arXiv:1902.07811 quotes them). On average r²SCAN's were 0.28 eV (5.9%) off, PBEsol's 0.20 eV (4.2%) and RPBE's 0.41 eV (8.7%), mostly too low, where our mark was 5%. Their changes between faces were 38 to 43% off, against a mark of 35%, though about 89% had the right sign.", "doubts": ["Some of these results are doubtful; see the notes after them."], "results": {"r²SCAN": {"ballistic_conductance_along": {"[110]": {"in_quanta_of_2e2_over_h": 4.83, "per_area_of_the_cross_section_per_fOhm_m2": 0.193, "the_bulk's_per_fOhm_m2": 0.0516, "over_the_bulk's": 3.74, "quanta_with_the_chemical_potential_shifted_by_eV": {"-0.2": 4.38, "-0.1": 3.93, "+0.1": 5.29, "+0.2": 5.9}, "percent_in_the_up_spin": 49, "conductivity_over_the_bulk's_if_all_states_had_one_lifetime": 1.43}}, "density_of_states_at_the_chemical_potential_per_eV_and_atom_of_the_conductor": 0.352, "the_bulk's_density_of_states": 0.0328, "work_function_eV": 4.2, "excess_energy_eV_per_atom": 0.626, "excess_energy_per_nominal_surface_J_m2": 2.5, "moments_in_the_atoms'_spheres_muB": {"least": -0.02, "most": 0.57, "sum": 2.09}, "another_state_of_the_spins": {"from": "larger starting moments", "the_cell's_energy_over_the_state_above_eV": 0.018, "moments_muB": {"least": -0.02, "most": 0.56, "sum": 2.38}}}, "PBEsol": {"lengths_scaled_by": 0.994, "ballistic_conductance_along": {"[110]": {"in_quanta_of_2e2_over_h": 5.41, "per_area_of_the_cross_section_per_fOhm_m2": 0.218, "the_bulk's_per_fOhm_m2": 0.0516, "over_the_bulk's": 4.23, "quanta_with_the_chemical_potential_shifted_by_eV": {"-0.2": 5.69, "-0.1": 5.54, "+0.1": 5.7, "+0.2": 5.98}, "percent_in_the_up_spin": 51, "conductivity_over_the_bulk's_if_all_states_had_one_lifetime": 1.51}}, "density_of_states_at_the_chemical_potential_per_eV_and_atom_of_the_conductor": 0.469, "the_bulk's_density_of_states": 0.0335, "work_function_eV": 4.26, "excess_energy_eV_per_atom": 0.664, "excess_energy_per_nominal_surface_J_m2": 2.69, "moments_in_the_atoms'_spheres_muB": {"least": -0.01, "most": 0.32, "sum": 0.95}}, "RPBE": {"lengths_scaled_by": 1.0073, "ballistic_conductance_along": {"[110]": {"in_quanta_of_2e2_over_h": 5.52, "per_area_of_the_cross_section_per_fOhm_m2": 0.217, "the_bulk's_per_fOhm_m2": 0.0509, "over_the_bulk's": 4.26, "quanta_with_the_chemical_potential_shifted_by_eV": {"-0.2": 5.5, "-0.1": 5.11, "+0.1": 5.93, "+0.2": 6.23}, "percent_in_the_up_spin": 48, "conductivity_over_the_bulk's_if_all_states_had_one_lifetime": 1.66}}, "density_of_states_at_the_chemical_potential_per_eV_and_atom_of_the_conductor": 0.464, "the_bulk's_density_of_states": 0.036, "work_function_eV": 4.07, "excess_energy_eV_per_atom": 0.552, "excess_energy_per_nominal_surface_J_m2": 2.17, "moments_in_the_atoms'_spheres_muB": {"least": -0.02, "most": 0.47, "sum": 1.61}}}, "agreement_on_the_conductance_per_area": {"[110]": {"range_across_methods_as_percent_of_their_mean": 12, "it_is": "above the bulk's in every method"}}, "inside_the_wire": {"about": "In r²SCAN. The shares of the conductance along [110] weigh each state by its projections on the atoms' spheres, which favour d orbitals.", "a_bond_joins_atoms_of_the_ideal_cut_within_A": 3.03, "percent_of_the_bulk's_bonds_lost": 14, "mean_change_in_a_bond's_length_percent": -0.3, "widest_distance_across_between_nuclei_A": 15.0, "percent_of_atoms_that_lost_a_bond": 45, "percent_of_the_conductance_on_those": 68}, "structure_in_r²SCAN": {"repeat_A": [[4.702, 0.0, 0.0]], "currents'_directions": {"[110]": [1.0, 0.0, 0.0]}, "atoms_A": [["Ta", 3.527, 6.625, 11.941], ["P", 1.175, 6.625, 10.987], ["Ta", 1.13, 8.941, 11.932], ["P", 3.479, 8.976, 10.992], ["P", -0.02, 7.809, 13.833], ["Ta", -0.027, 7.785, 9.115], ["Ta", 1.221, 4.309, 11.932], ["P", 3.574, 4.274, 10.992], ["P", 2.371, 5.441, 13.833], ["Ta", 2.378, 5.466, 9.115], ["Ta", 2.349, 7.771, 14.779], ["P", 2.325, 7.8, 8.137], ["Ta", 0.002, 5.479, 14.779], ["P", 0.026, 5.45, 8.137], ["P", 2.293, 10.079, 13.808], ["Ta", 2.257, 10.163, 9.1], ["P", 0.058, 3.17, 13.808], ["Ta", 0.094, 3.088, 9.1], ["Ta", 3.409, 11.37, 11.968], ["P", 1.028, 11.238, 11.01], ["Ta", -0.082, 10.182, 14.753], ["P", -0.076, 10.107, 8.191], ["Ta", 3.644, 1.88, 11.968], ["P", 1.323, 2.012, 11.01], ["Ta", 2.433, 3.068, 14.753], ["P", 2.427, 3.143, 8.191], ["P", 3.527, 6.625, 16.75], ["Ta", 1.176, 6.625, 6.233], ["P", 1.152, 8.92, 16.648], ["Ta", 3.513, 8.997, 6.286], ["P", 1.199, 4.33, 16.648], ["Ta", 3.54, 4.253, 6.286], ["P", -0.126, 12.684, 13.926], ["Ta", -0.138, 12.404, 9.196], ["Ta", 1.175, 6.625, 17.531], ["P", 3.527, 6.625, 5.244], ["P", 2.477, 0.566, 13.926], ["Ta", 2.489, 0.846, 9.196], ["Ta", 3.522, 9.103, 17.384], ["P", 1.156, 8.986, 5.281], ["Ta", 2.162, 12.256, 14.791], ["P", 2.151, 12.592, 8.198], ["Ta", 3.531, 4.146, 17.384], ["P", 1.195, 4.265, 5.281], ["Ta", 1.154, 13.429, 11.866], ["P", 3.518, 13.822, 10.991], ["P", 3.567, 11.543, 16.771], ["Ta", 1.172, 11.164, 6.318], ["Ta", 0.189, 0.993, 14.791], ["P", 0.2, 0.658, 8.198], ["P", 3.486, 1.706, 16.771], ["Ta", 1.179, 2.087, 6.318], ["Ta", 1.197, -0.179, 11.866], ["P", 3.535, -0.572, 10.991], ["Ta", 1.2, 11.182, 17.356], ["P", 3.575, 11.682, 5.8], ["Ta", 1.151, 2.068, 17.356], ["P", 3.478, 1.569, 5.8]], "their_moments_muB": [0.0, 0.0, 0.01, 0.0, 0.0, 0.0, 0.01, 0.0, 0.0, 0.0, 0.01, 0.0, 0.01, 0.0, 0.0, 0.0, 0.0, 0.0, 0.02, 0.0, 0.02, 0.0, 0.02, 0.0, 0.02, 0.0, -0.02, 0.0, -0.01, 0.0, -0.01, 0.0, 0.0, 0.01, 0.57, 0.0, 0.0, 0.01, 0.22, 0.0, 0.28, 0.0, 0.22, 0.0, 0.07, 0.0, -0.01, 0.0, 0.28, 0.0, -0.01, 0.0, 0.07, 0.0, 0.16, 0.0, 0.16, 0.0]}, "notes_on_the_results": {"doubts": ["An atom moved by 0.6 Å from the ideal cut, so this has partly rebuilt itself, and may no longer have the named faces or the crystal's packing.", "It has moments in r²SCAN, unlike the bulk in these runs. r²SCAN tends to overestimate a metal's moments, so they may be too large or spurious.", "In r²SCAN two starts ended in different states of the spins. "]}, "run_times": ["r²SCAN relaxation of a bulk crystal, in VASP, 2 runs (4 atoms): 54 to 181 s each on 16 vCPUs (AMD EPYC, Intel Xeon).", "r²SCAN bands of a bulk crystal, in VASP (4 atoms): 4,726 s on 32 vCPUs (Intel Xeon).", "PBEsol relaxation of a bulk crystal, in VASP, 2 runs (4 atoms): 17 to 97 s each on 16 vCPUs (AMD EPYC).", "PBEsol bands of a bulk crystal, in VASP (4 atoms): 1,688 s on 32 vCPUs (Intel Xeon).", "RPBE relaxation of a bulk crystal, in VASP, 2 runs (4 atoms): 16 to 93 s each on 16 vCPUs (AMD EPYC, Intel Xeon).", "RPBE bands of a bulk crystal, in VASP (4 atoms): 1,651 s on 32 vCPUs (Intel Xeon).", "PBEsol relaxation of a wire, in VASP, 2 runs (58 atoms): 6,274 to 6,616 s each on 32 vCPUs (AMD EPYC, Intel Xeon).", "r²SCAN relaxation of a wire, in VASP, 2 runs (58 atoms): 4,194 to 7,372 s each on 32 vCPUs (AMD EPYC).", "r²SCAN single point of a wire, in VASP, 3 runs (58 atoms): 3,395 to 12,816 s each on 32 vCPUs (AMD EPYC).", "r²SCAN relaxation of a wire, in VASP, which ended unfinished (58 atoms): 5,880 s on 32 vCPUs (AMD EPYC).", "r²SCAN bands of a wire, in VASP (58 atoms): 24,255 s on 32 vCPUs (AMD EPYC).", "r²SCAN single point of a bulk crystal, in VASP (4 atoms): 210 s on 16 vCPUs (Intel Xeon).", "PBEsol bands of a wire, in VASP (58 atoms): 15,647 s on 32 vCPUs (Intel Xeon).", "PBEsol single point of a wire, in VASP (58 atoms): 2,547 s on 32 vCPUs (AMD EPYC).", "PBEsol single point of a bulk crystal, in VASP (4 atoms): 154 s on 16 vCPUs (Intel Xeon).", "RPBE bands of a wire, in VASP (58 atoms): 15,884 s on 32 vCPUs (AMD EPYC).", "RPBE single point of a wire, in VASP (58 atoms): 1,844 s on 32 vCPUs (AMD EPYC).", "RPBE single point of a bulk crystal, in VASP (4 atoms): 152 s on 16 vCPUs (AMD EPYC)."]}